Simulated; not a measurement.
{"formula": "Sc2Cr4Si5", "space_group": "Ibam", "property": "surface energy and work function", "of": {"face": "(1 1 0)", "terminations": ["half a plane of Cr, with Sc at 0.47 Å beneath it as cut", "half a plane of Cr, with Sc at 1.18 Å beneath it as cut"]}, "method": {"name": "r²SCAN on a slab", "program": "dft"}, "notes": ["The cut leaves half of one plane on each side, and a face that ends in a whole plane can have very different values.", "The cut breaks 21.6 Cr–Si (2.39 to 2.78 Å), 17.0 Sc–Cr (2.96 to 3.25 Å), 11.4 Sc–Si (2.62 to 2.76 Å), 4.5 Sc–Sc (3.07 Å) and 2.3 Cr–Cr (3.05 to 3.06 Å) bonds per nm², for the two new faces together.", "The slab's two sides differ, so its energy and stress are their means, and any pair of numbers is in the order of the terminations.", "The slab is bare and stoichiometric. A learned potential (PET-OMat) chose its cut and starting positions, from which r²SCAN relaxed it, with its middle held.", "The remaining notes are on the crystal's structure and ground state.", "r²SCAN puts the magnetic metals Cr, Fe and Co too low in energy beside many of their compounds, so one that has been made can seem unstable, most of all where that element is among its competing phases.", "r²SCAN can give a metal moments that are too large, or that the real one lacks, and can choose the wrong order."], "caution": "Some of these results are doubtful; see the notes after them.", "values": {"mean_surface_energy_J_per_m2": null, "work_function_eV": null}, "structure": {"cell": {"a": 7.591, "b": 16.163, "c": 4.931}, "sites": [["Sc", "8j", 0.12, 0.1417, 0], ["Cr", "8g", 0, 0.309, 0.25], ["Cr", "8j", 0.2448, 0.4382, 0], ["Si", "4a", 0, 0, 0.25], ["Si", "8j", 0.0773, 0.5632, 0], ["Si", "8j", 0.2043, 0.7905, 0]], "relaxed_in": "r²SCAN", "starting_structure": "a calculated one from the Materials Project", "slab": {"atoms": 88, "thickness_A": 13.7, "surface_cell": {"a": 4.93, "b": 17.86, "gamma": 90.0}}}, "ground_state": {"method": "r²SCAN", "program": "dft", "energy_above_hull_meV_per_atom": 3, "magnetic_order": "antiferromagnetic"}, "notes_on_the_results": {"notes": ["The slab, or the cell that it's set against, may not have kept the crystal's state of spins and orbitals. So its figures are unreliable, and none is given as a value.", "The remaining notes are on the crystal's structure and ground state.", "In its magnetic order, a distortion shifts atoms by up to 0.01 Å, which is averaged out in the structure that is given."], "on_the_method": {"known_error": "None applies, since it gives no value."}}, "run_times": {"this_property": ["The learned potential PET-OMat, first guess at the structure, which DFT may not use (22 atoms): 8 s on 4 vCPUs (AMD EPYC).", "The learned potential PET-OMat, screening and relaxations of candidate slabs, 5 runs: from 40 s (at most 96 atoms, 1 face) to 3.7 min (at most 96 atoms, 12 faces) on 16 vCPUs, summing to 9.8 min.", "r²SCAN relaxation in a fixed cell, 4 runs (spin-polarised, cell with vacuum): from 3.3 min (44 atoms, 32 k-points, 7 steps) to 25 min (88 atoms, 24 k-points, 7 steps) on 16 vCPUs, summing to 37 min.", "r²SCAN single point, 8 runs (spin-polarised): from 2.3 min (22 atoms, 576 k-points) to 28 min (44 atoms, 440 k-points) on 16 vCPUs (Intel Xeon), summing to 81 min.", "Together these used 34 vCPU-hours.", "These runs were for 4 cuts of its faces together."]}}